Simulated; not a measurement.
{"formula": "Ga2SnBi2", "space_group": "P4/mbm", "property": "Mössbauer parameters", "of": {"nucleus": "119Sn"}, "method": {"name": "r²SCAN+rVV10", "program": "dft", "known_error": "In our tests its isomer shifts missed 27 measured ones by 0.12 mm/s on average, and its splittings were typically a quarter off, and too large for tin(II)."}, "notes": ["The parameters are for atoms at rest. Velocities are for the γ ray of 23.87 keV. The splitting has the sign of eQVzz, for the excited level's tabulated quadrupole moment Q of −132 mb (Stone, IAEA, INDC(NDS)-0833, 2021).", "The isomer shift is against CaSnO₃ or SnO₂, from the density at the nucleus by a straight line that is fitted to the measured shifts of 27 sites. How well it ranks similar crystals hasn't been tested.", "Spin–orbit coupling is left out, which can move the gradients at and beside Sn and Bi. In our tests it moved some heavy elements' by next to nothing, and Bi's in Bi₂Se₃ by over half."], "structure": {"cell": {"a": 8.906, "c": 3.364}, "sites": [["Ga", "4g", 0.1065, 0.6065, 0], ["Sn", "2b", 0, 0, 0.5], ["Bi", "4h", 0.3084, 0.8084, 0.5]], "relaxed_in": "r²SCAN+rVV10", "starting_structure": "a calculated one from the Alexandria database"}, "values": {"sites": {"Sn": {"isomer_shift_mm_per_s": 2.86, "quadrupole_splitting_mm_per_s": 0.56, "Vzz_1e21_V_per_m2": -6.73, "asymmetry": 0, "Vzz_axis": "along c (towards a neighbouring Sn)"}}}, "ground_state": {"method": "r²SCAN+rVV10", "program": "dft", "energy_above_hull_meV_per_atom": 206, "magnetic_order": "none"}, "notes_on_the_results": {"notes": ["By Löwdin's projections, Sn's valence shell holds 1.73 s and 2.25 p electrons, of which the p orbital along the axis of Vzz holds 0.84 electrons, and the two across it 0.70 each on average. These counts move charge from anions to cations, so they compare only between sites with like neighbours, and to about 0.03 electron. In our tests an imbalance of under 0.2 electron followed the gradient poorly. In a few test crystals an s electron was worth about +3.6 mm/s of shift, and a p electron −0.4."]}, "run_times": {"this_property": ["r²SCAN+rVV10 single point with electric field gradients, 2 runs (10 atoms): 14 s (650 k-points) and 17 s (1,470 k-points) on 16 vCPUs (AMD EPYC).", "r²SCAN+rVV10 single point (10 atoms, 324 k-points): 42 s on 4 vCPUs (AMD EPYC).", "Together these used 11 vCPU-minutes."]}}